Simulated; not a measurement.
{"formula": "BaAgPS4", "space_group": "I-4", "property": "band gap", "method": {"name": "HSE06, without phonons or spin–orbit coupling, but for the values that name the coupling", "program": "dft", "known_error": "In our tests on 80 compounds of Cu or Ag, HSE06 missed the measured gap by 0.35 eV on average, and was usually too narrow."}, "notes": ["HSE06's band edges were sought on its k-mesh, at points where the ground state's bands lie at or near their edges, and where its own levels pointed to a narrower gap. So a place that symmetry doesn't fix is usually taken from those bands, and is only rough.", "Coordinates of k are in the reciprocal axes of the conventional cell."], "values": {"band_gap_eV": 3.35, "gap_type": "indirect, but nearly direct", "valence_top_at": "near k = (0.8, 0.19, 0.01)", "conduction_bottom_at": "near k = (0.07, 0.87, 0)", "least_direct_gap_eV": 3.37, "least_direct_gap_at": "near k = (0.16, 0.82, 0)", "band_gap_with_spin_orbit_eV": 3.33}, "structure": {"cell": {"a": 7.211, "c": 7.56}, "sites": [["Ag", "2a", 0, 0, 0], ["Ba", "2b", 0, 0, 0.5], ["P", "2c", 0, 0.5, 0.25], ["S", "8g", 0.1394, 0.295, 0.1162]], "relaxed_in": "r²SCAN+rVV10", "starting_structure": "a calculated one from the Alexandria database"}, "ground_state": {"method": "r²SCAN+rVV10", "program": "dft", "energy_above_hull_meV_per_atom": 140, "band_gap_eV": 2.57, "magnetic_order": "none"}, "notes_on_the_results": {"notes": ["At their nearest, the two edges' k-points lie 0.12 Å⁻¹ apart.", "The gap with spin–orbit coupling is HSE06's, less the 0.02 eV that the coupling takes from the gap in r²SCAN on this structure."]}, "run_times": {"this_property": ["HSE06 single point with band energies (7 atoms, 4×4×4 k-mesh, bands at 3 k-points): 15 s on 16 vCPUs (AMD EPYC).", "r²SCAN single point, 2 runs (7 atoms): 6 s (4×4×4 k-mesh) and 9 s (192 k-points) on 4 vCPUs (AMD EPYC).", "r²SCAN single point with band energies, 3 runs (7 atoms, 4×4×4 k-mesh): from 9 s (bands at 23 k-points) to 14 s (bands at 42 k-points) on 4 vCPUs (AMD EPYC), summing to 34 s.", "r²SCAN+SOC single point with band energies (7 atoms, 4×4×4 k-mesh, with a search for the band edges over many further k-points): 16 s on 16 vCPUs (AMD EPYC).", "Together these used 12 vCPU-minutes.", "Of these, the runs added for a study of the band edges with spin–orbit coupling (methods run: r²SCAN, r²SCAN+SOC) used 7.5 vCPU-minutes.", "A calculation may also rest on runs that weren't added for it."]}}